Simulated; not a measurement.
{"formula": "GaCl4", "space_group": "C2/m", "property": "electric field gradients and quadrupole couplings", "method": {"name": "r²SCAN+rVV10", "program": "our DFT code", "known_error": "In our tests on 74 crystals, 83 quadrupole couplings of various elements lay typically 10% from the measured ones, and within 25% four times in five, though small ones can be far off."}, "notes": ["The gradients are for atoms at rest. Vzz is the tensor's principal value of largest size. A coupling is the size of eQVzz/h, for the isotope's tabulated quadrupole moment Q (Stone, IAEA, INDC(NDS)-0833, 2021). A site's number counts its element's sites in the structure's order.", "The remaining notes are on the crystal's structure and ground state.", "In a crystal of molecules, the gap in r²SCAN+rVV10 was typically 35 to 45% narrower than by G₀W₀ in our tests."], "caution": "Some of these results are doubtful; see the notes after them.", "values": {"sites": {"Ga": {"Vzz_1e21_V_per_m2": -10.6, "asymmetry": 0.82, "isotope": "69Ga", "quadrupole_coupling_size_MHz": 43.8, "highest_NQR_line_MHz": 24.2}, "Cl1": {"Vzz_1e21_V_per_m2": -15.3, "asymmetry": 0.43, "Vzz_axis": "at 90° to its shortest bond (to Ga)", "isotope": "35Cl", "quadrupole_coupling_size_MHz": 30.2, "highest_NQR_line_MHz": 15.6}, "Cl2": {"Vzz_1e21_V_per_m2": 20.9, "asymmetry": 0.12, "Vzz_axis": "towards a neighbouring Ga", "isotope": "35Cl", "quadrupole_coupling_size_MHz": 41.3, "highest_NQR_line_MHz": 20.7}, "Cl3": {"Vzz_1e21_V_per_m2": 20.4, "asymmetry": 0.1, "Vzz_axis": "towards a neighbouring Ga", "isotope": "35Cl", "quadrupole_coupling_size_MHz": 40.2, "highest_NQR_line_MHz": 20.2}, "Cl4": {"Vzz_1e21_V_per_m2": 54.7, "asymmetry": 0.03, "Vzz_axis": "towards a neighbouring Cl", "isotope": "35Cl", "quadrupole_coupling_size_MHz": 108, "highest_NQR_line_MHz": 54.0}}}, "structure": {"cell": {"a": 12.157, "b": 6.737, "c": 6.822, "beta": 94.01}, "sites": [["Ga", "4i", 0.1287, 0, 0.082], ["Cl", "4g", 0, 0.2422, 0], ["Cl", "4i", 0.1663, 0, 0.3886], ["Cl", "4i", 0.252, 0, 0.876], ["Cl", "4i", 0.418, 0, 0.4659]], "relaxed_in": "r²SCAN+rVV10", "starting_structure": "a calculated one from the Open Quantum Materials Database"}, "ground_state": {"method": "r²SCAN+rVV10", "program": "our DFT code", "energy_above_hull_meV_per_atom": 6, "magnetic_order": "none"}, "repeats": [{"of": "a calculation of field gradients", "report": ["Electric field gradients at Cl, by VASP in r²SCAN+rVV10, for the crystal at rest. Vzz is the tensor's principal value of largest size, in 10²¹ V/m², and η its asymmetry. C_Q is the size of eQVzz/h, for ³⁵Cl, which has spin 3/2 and Q = −81.7 mb. Every atom is held where it was in our DFT code's calculation of the field gradients.", "Cl1: Vzz = −14.8 at 90° to its shortest bond (to Ga) and η = 0.43, so ³⁵Cl has C_Q = 29.3 MHz and its NQR line at 15.1 MHz.", "Cl2: Vzz = +20.3 towards a neighbouring Ga and η = 0.12, so ³⁵Cl has C_Q = 40.0 MHz and its NQR line at 20.1 MHz.", "Cl3: Vzz = +19.8 towards a neighbouring Ga and η = 0.10, so ³⁵Cl has C_Q = 39.0 MHz and its NQR line at 19.6 MHz.", "Cl4: Vzz = +53.4 towards a neighbouring Cl and η = 0.03, so ³⁵Cl has C_Q = 105 MHz and its NQR line at 52.7 MHz.", "Of these sites Cl4 counts, since its gradient is the largest.", "Vzz at other sites: Ga −10.3 (with η = 0.84, so of unsure sign).", "In our tests in r²SCAN, gradients of over 10²¹ V/m² differed between the two codes by 2.5% in the median, and by 14% or more at one site in ten.", "The number of sites follows from the structure, which the repeat holds, so it isn't checked."]}], "notes_on_the_results": {"notes": ["By Löwdin's projections, Cl2's p orbital along the axis of Vzz holds 1.57 electrons, and the two across it 1.89 each on average; Cl3's p orbital along the axis of Vzz holds 1.58 electrons, and the two across it 1.90 each on average; Cl4's p orbital along the axis of Vzz holds 1.07 electrons, and the two across it 1.98 each on average. These counts move charge from anions to cations, so they compare only between sites with like neighbours, and to about 0.03 electron. In our tests such counts followed large changes of a gradient, but not always those of about 10%.", "Where the asymmetry is near 1, Vzz's sign and axis say little.", "The remaining notes are on the crystal's structure and ground state.", "The crystal's relaxation began in space group P-1 with 10 atoms in the primitive cell, and ended within 0.03 Å of the higher symmetry of space group C2/m."]}, "run_times": {"this_property": ["Our DFT code, r²SCAN+rVV10 single point with electric field gradients (10 atoms, 168 k-points): 14 s on 16 vCPUs (Intel Xeon).", "Our DFT code, r²SCAN+rVV10 single point (10 atoms, 168 k-points): 15 s on 16 vCPUs (Intel Xeon).", "Together these used 7.7 vCPU-minutes."]}}